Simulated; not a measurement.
{"formula": "CsGa(SeO3)2", "space_group": "C2/m", "property": "refractive index and optical absorption", "method": {"name": "r²SCAN by independent particles, moved to HSE06's gap, without excitons, local fields, phonons or spin–orbit coupling", "program": "dft", "known_error": "In our tests on 54 crystals with direct gaps over 1.2 eV, it missed the refractive index measured below the gap by 3% on average, while Abbe numbers were about a quarter too high, and absorption near the edge was often only half the measured."}, "notes": ["Local fields, which are strong in a molecule or a molecular ion, would lower the index most along its bonds, and can halve the birefringence.", "Coordinates of k are in the reciprocal axes of the conventional cell.", "The remaining notes are on the crystal's structure and ground state.", "The gap in r²SCAN is typically 20 to 30% too narrow, by our tests."], "structure": {"cell": {"a": 13.901, "b": 5.495, "c": 18.398, "beta": 107.7}, "sites": [["Cs", "2a", 0, 0, 0], ["Cs", "2d", 0, 0.5, 0.5], ["Cs", "4i", 0.0495, 0, 0.7073], ["Ga", "4i", 0.299, 0, 0.6347], ["Ga", "4i", 0.3433, 0, 0.1279], ["Se", "4i", 0.2061, 0, 0.4543], ["Se", "4i", 0.2359, 0, 0.9445], ["Se", "4i", 0.2418, 0, 0.2666], ["Se", "4i", 0.4454, 0, 0.8196], ["O", "4i", 0.1799, 0, 0.5396], ["O", "4i", 0.346, 0, 0.018], ["O", "4i", 0.3449, 0, 0.2355], ["O", "4i", 0.4207, 0, 0.7229], ["O", "8j", 0.0344, 0.2763, 0.8479], ["O", "8j", 0.1332, 0.242, 0.4109], ["O", "8j", 0.2258, 0.2595, 0.6721], ["O", "8j", 0.2429, 0.26, 0.1076]], "relaxed_in": "r²SCAN", "starting_structure": "a measured one from the Crystallography Open Database"}, "values": {"refractive_index_at_long_wavelengths": 1.77, "electronic_permittivity": 3.15, "refractive_index_at_589_nm": 1.8, "refractive_index_at_589_nm_by_polarisation": {"at 5° from a": 1.73, "nearly perpendicular to the ab plane": 1.83, "along b": 1.84}, "birefringence_at_long_wavelengths": 0.099, "birefringence_at_589_nm": 0.107, "abbe_number": 42, "onset_of_direct_absorption_at_1_per_μm_eV": 5.87, "onset_above_band_gap_eV": 0.08, "onset_of_direct_absorption_at_10_per_μm_eV": 6.08, "direct_absorption_at_589_nm_per_μm": 0, "efficiency_of_an_ideal_solar_cell_0.5_μm_thick_by_direct_absorption_percent": 0.0}, "ground_state": {"method": "r²SCAN", "program": "dft", "energy_above_hull_meV_per_atom": 0, "magnetic_order": "none"}, "notes_on_the_results": {"notes": ["Every transition is moved up by 1.06 eV, which makes the least direct gap 5.80 eV, as in HSE06. That is also its band gap, to within 0.02 eV.", "The transition across r²SCAN's least direct gap, at a point near k = (0.39, 0, 0.08), is forbidden or nearly so: its Kane energy 2|p|²/m is under 0.01 eV. The first transition at that point whose mean Kane energy is 1 eV or more lies 0.61 eV higher.", "The polarisations' onsets lie close together: their spread, from where one reaches 1 per μm to where all do, is 0.05 eV.", "Up to 13 eV, the mean ε₂, smoothed by 0.1 eV, has peaks of 3.0 at 8.3 eV and 3.2 at 11.4 eV.", "The onsets share the error of HSE06's gap. In our tests on crystals other than halides to which it gave 4 to 6 eV, HSE06 missed 14 measured band gaps by 0.4 eV on average, nearly always too narrow, and 28 edges of absorption by as much, either way."]}, "run_times": {"this_property": ["HSE06 single point with band energies (40 atoms, 12 k-points, bands at 6 k-points): 49 s on 32 vCPUs (AMD EPYC).", "r²SCAN single point with independent-particle optics (40 atoms, 36 k-points, 315 bands, k·p interpolation between the k-points): 55 s on 16 vCPUs (AMD EPYC).", "r²SCAN single point with independent-particle optics (40 atoms, 36 k-points, 1 k-point for the optics, 82 empty bands): 27 s on 16 vCPUs (AMD EPYC).", "Together these used 48 vCPU-minutes."]}}